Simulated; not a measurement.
{"formula": "SrCu7O12", "space_group": "Im-3", "property": "magnetic ground state among collinear orders", "method": {"name": "r²SCAN", "program": "dft", "known_error": "On oxides and halides that come out as metals without a U in our tests, it told rightly whether a magnet has a net moment or is an antiferromagnet in 25 of 44, and gave moments to 32 of 38 that have no magnetic order. Its competing phases and elements may have used any of our builds. Put on one zero, their energies agreed within 0.13 meV per atom in nine of ten, but about one magnetic run in fifty ended in another state."}, "notes": ["The moments are spins alone, and a site's is that within a sphere whose radius is about 0.4 of its atom's shortest bond.", "A label such as Cu2 counts that element's sites, in the structure's order.", "Without a U, r²SCAN can turn an insulating oxide or halide with moments into a metal.", "r²SCAN can give a metal moments that are too large, or that the real one lacks, and can choose the wrong order."], "caution": "Some of these results are doubtful; see the notes after them.", "values": {"magnetic_order": "antiferromagnetic", "kind_of_order_is_decided_in_this_method": true, "net_moment_μB_per_formula_unit": 0.0, "site_moments_μB": {"Cu2": [0.57, -0.57]}, "list_of_orders": [{"order": "the ground state's order (spins opposed in all of the Cu2–Cu2 pairs at 3.63 Å)", "energy_meV_per_magnetic_atom": -27}, {"order": "spins opposed in 2/3 of the Cu2–Cu2 pairs at 3.63 Å (0.3 μB on Cu)", "energy_meV_per_magnetic_atom": -1.4}, {"order": "spins opposed in half of the Cu2–Cu2 pairs at 3.63 Å (0.2 to 0.4 μB on Cu)", "energy_meV_per_magnetic_atom": -1.0}, {"order": "no moments", "energy_meV_per_magnetic_atom": 0}]}, "structure": {"cell": {"a": 7.259}, "sites": [["Sr", "2a", 0, 0, 0], ["Cu", "6b", 0, 0.5, 0.5], ["Cu", "8c", 0.25, 0.25, 0.25], ["O", "24g", 0, 0.1752, 0.3157]], "relaxed_in": "r²SCAN", "starting_structure": "a calculated one from the Alexandria database"}, "ground_state": {"method": "r²SCAN", "program": "dft", "energy_above_hull_meV_per_atom": 58}, "notes_on_the_results": {"notes": ["By their coarse meshes of k-points, the list's energies can be several meV off.", "Spins are opposed in all of the Cu2–Cu2 pairs at 3.63 Å and in none at 5.13 Å. The spins form alternating (111) layers, 2.1 Å apart.", "This is the lowest state found from nine collinear starts. The list's distances and energies, per magnetic atom, are from rougher runs with fewer k-points, on the structure relaxed from parallel spins. With the two compared states relaxed and with the full k-points, this state lies 31 meV per magnetic atom below the state without moments. The atoms that count as magnetic here are 4/7 of the Cu."]}}